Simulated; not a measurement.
{"formula": "Mg2Si2AsP3", "space_group": "C2", "property": "large polarons", "method": {"name": "r²SCAN, by Fröhlich's model and Feynman's solution of it, from the band masses, the Born charges and the vibrations at Γ", "program": "dft", "known_error": "In our tests on six simple semiconductors and halides, the electrons' coupling lay within 20% of the value that follows from measurements in five (listed by Devreese, arXiv:cond-mat/0004497) and was half of it in CuCl (whose measured phonon we took from memory), and holes, edges of d or f bands and compounds of Pb, Bi or Po weren't tested."}, "notes": ["Spin–orbit coupling is left out. Where an edge is made of the levels of As, other than s levels, it can change that carrier's mass severalfold, and the other values change with the mass.", "Masses are in electron masses, at the polar phonons' energy from each band edge, and α is the Fröhlich coupling. The model leaves out short-range forces, which can trap a carrier whatever its α.", "The remaining notes are on the crystal's structure and ground state.", "The gap in r²SCAN is typically 20 to 30% too narrow, by our tests."], "values": {"electron_frohlich_coupling": 0.274, "electron_polaron_binding_meV": 14, "electron_polaron_mass_m_e": 0.37, "hole_frohlich_coupling": 0.302, "hole_polaron_binding_meV": 16, "hole_polaron_mass_m_e": 0.49, "mean_longitudinal_polar_phonon_meV": 52}, "structure": {"cell": {"a": 11.772, "b": 5.751, "c": 5.789, "beta": 118.86}, "sites": [["Mg", "4c", 0.129, 0, 0.8723], ["Si", "4c", 0.127, 0.512, 0.3821], ["As", "2a", 0, 0.2939, 0], ["P", "2b", 0, 0.7171, 0.5], ["P", "4c", 0.2502, 0.2594, 0.7063]], "relaxed_in": "r²SCAN", "starting_structure": "a calculated one from the Open Quantum Materials Database"}, "ground_state": {"method": "r²SCAN", "program": "dft", "energy_above_hull_meV_per_atom": 3, "magnetic_order": "none"}, "notes_on_the_results": {"notes": ["ε∞ is 7.97 and ε₀ is 10.3, and 1/ε∞ − 1/ε₀, as a mean over directions, is 0.0285. The longitudinal polar modes that screen most lie between 40 and 63 meV.", "Electrons, at Γ: the conductivity mass is 0.36, and α uses ⟨√m⟩² = 0.35. Summed over the polar modes, α is 0.27, and with a mean phonon of 52 meV the length √(ħ/2mω) is 14.4 Å. The polaron is bound by 14.4 meV, and its mass is 0.37.", "Holes, at Γ: the conductivity mass is 0.47, and α uses ⟨√m⟩² = 0.42. Summed over the polar modes, α is 0.30, and with a mean phonon of 52 meV the length √(ħ/2mω) is 13.1 Å. The polaron is bound by 15.9 meV, and its mass is 0.49.", "Each band within 0.12 eV of an edge is calculated out to 0.4 Å⁻¹ from it, and interpolated smoothly between the calculated directions. The conductivity mass is from the carriers' mean squared speed in those bands, by Boltzmann's weights. Their kT is set to two fifths of the phonons' energy, so that a parabolic band's current would be carried at that energy.", "For the coupling and the range of masses, a band is taken as a parabola in each direction, which understates α and the polaron's mass where it flattens further out. Where it doesn't reach the phonons' energy, the parabola is fitted where it comes nearest to that, and is rough. In the coupling, a split-off band counts by its Boltzmann factor at 300 K, or is left out if it's over 0.04 eV away and flat in some direction. A polaron's mass is the conductivity mass times the factor that Feynman's whole solution gives for the ellipsoid that best fits its band."]}, "run_times": {"this_property": ["r²SCAN DFPT Γ-point phonons, permittivity and Born charges with their ground state (8 atoms, 96 k-points, 512-point k-mesh for the field's response in a reduced basis): 3.5 min on 16 vCPUs (AMD EPYC).", "r²SCAN single point with band energies, 3 runs (8 atoms, 60 k-points): from 5 s (bands at 10 k-points) to 20 s (bands at 105 k-points) on 4 vCPUs (AMD EPYC), summing to 33 s.", "Together these used 58 vCPU-minutes."]}}